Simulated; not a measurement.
{"property": "capture of carriers at a defect's level", "host": "monoclinic HfO₂", "formula": "HfO2", "space_group": "P2_1/c", "defect": "N on a site of O next to an interstitial F", "symbol": "N_O–F_i", "level": "(+3/+2)", "lies_on": "site 2 of O's 2 kinds (3 Hf at a mean 2.08 Å in the crystal)", "method": "Every value is calculated by DFT, and not measured, in our plane-wave PAW DFT code. Each is under its method's name: the screened hybrid HSE06; DD-r²SCAN, which is r²SCAN with a share of 1/ε∞ = 0.22 of unscreened exact exchange; the middle-range hybrid HISS; or plain r²SCAN, whose gap is too narrow. The cell has 144 sites, on r²SCAN's lattice, with one mean-value k-point and smooth cutoffs centred on 510 eV (HSE06 and HISS) and 570 eV (DD-r²SCAN and r²SCAN). Each charge's start came from a search of many sites, shapes and spins in r²SCAN and HSE06, on an earlier build. HSE06 relaxed those starts. To find two states that a downhill path joins, one charge's structure is then given the other charge and relaxed. Each method relaxed both states at those spins, and followed each along the line through the minima, with closed shells kept unpolarised. Lower electronic states were searched for at both minima's structures, and not at the other points. The points take a looser SCF tolerance than the default, which moved a test's energy by under 0.2 meV. Where the carrier leaves its orbital on the defect, the difference of the two curves is extended as a straight line. Levels have Kumagai and Oba's correction (Phys. Rev. B 89, 195205), and count from that method's own band edges. The ions beyond the cell are added, as a second vibration that a point charge displaces, to the relaxation energies, Huang–Rhys factors, light, barriers and cross-sections. Cross-sections follow Alkauskas, Yan and Van de Walle (Phys. Rev. B 90, 075202), on each method's anharmonic curves. All take HSE06's electron–phonon coupling with the bands within 26 meV of the edge, uncorrected for the cell's charge, and a point charge's Sommerfeld factor at HSE06's harmonic mean mass. That analysis is by our own code. There is no spin–orbit coupling, dispersion term, vibrational entropy or narrowing of the gap by vibrations.", "lab_check": {"result": "This kind missed most of the marks that were set before it was compared with measurements. Only its levels passed. The figures are HSE06's, mostly for Si, Ge and GaN, and no gate oxide or silicon nitride was checked.", "levels": "Passed in HSE06 and DD-r²SCAN, and missed in the other two. 55 of 57 were found, and missed by 0.13 eV on average (10% of the gap), and by up to 0.67. DD-r²SCAN's missed by 0.13, HISS's by 0.18 and r²SCAN's by 0.28. Differences within a host missed by 0.14 eV, which is 90% of their mean size, though those over 0.2 eV had the right sign in 93% of pairs. The only three in oxides (Ga₂O₃ and ZnO) were all about 0.4 eV too shallow (34 to 71% of their depth). HSE06's gaps of GaN and AlN are 8% too narrow, and the other hybrids' 5 to 16% too wide. Oxides' gaps may be further off.", "relaxation_energies": "Missed. 20 were too large by 0.17 eV on average (53% of the measured mean), as an offset and not a factor, and the other hybrids' were larger still. In GaN about 0.07 eV of that comes from how the measured ones are defined. Changes within a host were good to 28%, and those over 0.1 eV had the right sign in 96% of pairs. Ten phonon energies were 37% too low, largely as they leave out the ions beyond the cell.", "light": "Missed. All 16 energies were too low, by 0.45 eV on average (17%; DD-r²SCAN's missed by 12% and HISS's by 11%) and by up to 1.3 in ZnO, though changes over 0.2 eV within a host all had the right sign. Ten widths in GaN were within 11% on average, but their order was unreliable.", "cross_sections": "Missed badly. 30 of 44 got a value. The 16 that release under three times their relaxation energy were off by a median factor of 10, and by up to 10⁵. The other 14 were off by a median factor of about 6,000, and by up to 10¹⁰ or more, nearly all too low, as were all 7 at attractive centres.", "barriers": "Missed. The cross-sections' own had a value for only 11, which missed by 0.02 eV on average, or as much as their size. Of the 16 classical barriers on the curves, 8 were under 0.1 eV, and the rest were 0.12 to 2.3 eV. So a high barrier or a small cross-section here doesn't show that the real capture is slow."}, "known_error": "A random sample, of 69 levels of 25 defects, was repeated in HSE06 in a cell about twice as large, at one k-point. In gaps over 2 eV the levels moved by 0.3% of the gap on average, the relaxation energies by 1.5% of their mean and the barriers by 5% of theirs. In narrower gaps those were 1.3%, 7% and 27%, the last mostly in a few cases. Cross-sections typically moved under twofold, but at worst by over 10⁵ (in Ge). By the later, fuller set of those repeats, about one in nine distances between the minima, and one in seven Huang–Rhys factors, moved by 10% or more. Searching 26 crossings in all coordinates changed their barriers by about 20% of their mean, and lowered 5 by over 0.1 eV. In a small cell, VASP's HSE06 repeated 172 sums of the two relaxation energies to 0.3% of their mean in the wider gaps, and to 0.5% in the narrower. In one more it ended in another electronic state, and was 55% higher. A barrier that rests on an extended curve is rough. Searching 61 defects again, with three times the random moves, found a lower state at 7 of their 183 stable charges (4%).", "definitions": "Q is the mass-weighted distance along the straight line from the higher charge's minimum (x = 0) to the lower's (x = 1). A charge's relaxation energy is its energy at the other's structure above its own minimum. Its phonon energy is from the cell's curvature along Q about that minimum, and its Huang–Rhys factor counts the phonons in its relaxation. A barrier on the curves is the least classical energy at which the two states meet, with the carrier at its band's edge. Tunnelling or a crossing off the line can make a real activation energy far lower, and a repulsive centre's field adds to it. Marcus's is (released − λ)²/4λ, for the mean relaxation energy λ, where the two are within twofold. A capture is inverted if it releases more than the final charge's relaxation energy. Light's energies are vertical ones, between the level and that band's edge. They're given where they lie in the gap and both charges keep the carrier on the defect, and don't show that it glows. A width is at half height, for a Gaussian. It takes one vibration along the line for all those in the cell, and so is narrower than they would give wherever soft and stiff ones both take part. A cross-section is for direct capture by many phonons alone, into one final structure, and is the coefficient over √(3kT/m), with the density-of-states mass. It leaves out capture through excited or hydrogen-like states, other vibrations, Auger capture and light, so a real one can be far larger. The carrier is taken to be in its band, though many oxides trap holes by themselves. A host's atom between the sites, with an empty site beside it, has sometimes just swung aside by about 1 Å, with its bonds whole. A small v is a vacancy.", "notes_with_values_in_HSE06_unless_they_name_another_method": ["In this host HSE06 traps a hole with no defect, about 0.11 eV from its band's edge. So a defect binds one only by as much as its level is deeper than that.", "Some of these results are doubtful; see the notes after them."], "band_gap_eV": {"HSE06": 5.72, "DD-r²SCAN": 6.58, "HISS": 6.58, "r²SCAN": 4.59}, "level_above_valence_band_eV": {"HSE06": 3.23, "DD-r²SCAN": 3.77, "HISS": 3.86, "r²SCAN": 2.46}, "distance_between_the_minima_u½Å": {"HSE06": 8.32, "DD-r²SCAN": 8.32, "HISS": 8.27, "r²SCAN": 8.4}, "longest_move_of_an_atom_Å": {"HSE06": 1.28, "DD-r²SCAN": 1.28, "HISS": 1.27, "r²SCAN": 1.31}, "part_of_each_relaxation_energy_from_ions_beyond_the_cell_eV": 0.28, "states": [{"charge": 3, "net_spin_μB": 1, "structure_in_HSE06": "One N lies between the sites, with 2 O at 1.34 to 1.35 Å and 4 Hf at 2.44 to 2.95 Å. One F lies on a 3-fold site of O, with 3 Hf at 2.16 to 2.27 Å, 5 O at 2.47 to 2.71 Å and 1 N at 2.48 Å. Those two atoms are 2.48 Å apart.", "relaxation_is_a_rough_one_from_an_extended_curve_in": "r²SCAN", "relaxation_energy_eV": {"HSE06": 2.96, "DD-r²SCAN": 3.12, "HISS": 3.22, "r²SCAN": 2.92}, "phonon_energy_meV": {"HSE06": 95, "DD-r²SCAN": 95, "HISS": 99, "r²SCAN": 91}, "Huang_Rhys_factor": {"HSE06": 31.0, "DD-r²SCAN": 33.0, "HISS": 33.0, "r²SCAN": 32.0}}, {"charge": 2, "net_spin_μB": 0, "structure_in_HSE06": "One O lies between the sites, with 1 N at 1.37 Å, 1 F at 2.18 Å, 3 Hf at 2.24 to 2.61 Å and 5 O at 2.25 to 2.82 Å. One N lies 0.94 Å from a 3-fold site of O, with 2 O at 1.37 to 1.48 Å and 3 Hf at 2.12 to 2.90 Å. One F lies 0.84 Å from a 3-fold site of O, with 6 O at 2.18 to 2.61 Å and 3 Hf at 2.19 to 2.33 Å.", "relaxation_energy_eV": {"HSE06": 0.7, "DD-r²SCAN": 0.69, "HISS": 0.75, "r²SCAN": 0.57}, "phonon_energy_meV": {"HSE06": 98, "DD-r²SCAN": 98, "HISS": 100, "r²SCAN": 96}, "Huang_Rhys_factor": {"HSE06": 7.6, "DD-r²SCAN": 7.6, "HISS": 8.1, "r²SCAN": 6.4}}], "electron_capture": {"reaction": "N_O–F_i(+3) + e⁻ → N_O–F_i(+2)", "centre": "attractive", "energy_released_eV": {"HSE06": 2.49, "DD-r²SCAN": 2.81, "HISS": 2.71, "r²SCAN": 2.12}, "barrier_on_the_curves_eV": {"HSE06": "not found, as too few points count", "DD-r²SCAN": "not found, as too few points count", "HISS": "not found, as too few points count", "r²SCAN": "not found, as too few points count"}, "emitted_light_eV": {"HSE06": 1.79, "DD-r²SCAN": 2.11, "HISS": 1.96, "r²SCAN": 1.55}, "absorbed_light_that_frees_the_carrier_eV": {"HSE06": 5.45, "DD-r²SCAN": 5.93, "HISS": 5.93}, "no_cross_section": "The curves give none."}, "hole_capture": {"reaction": "N_O–F_i(+2) + h⁺ → N_O–F_i(+3)", "centre": "repulsive", "energy_released_eV": {"HSE06": 3.23, "DD-r²SCAN": 3.77, "HISS": 3.86, "r²SCAN": 2.46}, "barrier_rests_on_an_extended_curve_in": "r²SCAN", "barrier_on_the_curves_eV": {"HSE06": 0.03, "r²SCAN": 0.07}, "emitted_light_eV": {"HSE06": 0.27, "DD-r²SCAN": 0.65, "HISS": 0.64}, "absorbed_light_that_frees_the_carrier_eV": {"HSE06": 3.93, "DD-r²SCAN": 4.47, "HISS": 4.61, "r²SCAN": 3.03}, "no_cross_section": "No usable electron–phonon coupling was obtained."}, "agreement_between_methods": {"the_level_lies": {"in the gap's upper half": "HSE06, DD-r²SCAN, HISS and r²SCAN"}, "the_electron's_capture_is": {"inverted": "HSE06, DD-r²SCAN, HISS and r²SCAN"}, "the_hole's_capture_is": {"inverted": "HSE06, DD-r²SCAN and HISS", "not inverted": "r²SCAN"}, "range_of_λ_among_the_hybrids_as_percent_of_its_mean": 8}, "atoms_in_HSE06": {"orbital_that_takes_the_carrier": "By Löwdin's projections at x = 0.8 and one k-point, which can make like atoms differ, it has 35% on N1 (mostly p), 25% on O2 (mostly p) and 13% on Hf4 (mostly d), and 1% on the half of the atoms that is furthest from the defect.", "bonds_and_near_distances_that_change_most_Å_from_+3_to_+2": ["Hf1–O2 3.396 → 2.329", "Hf6–O2 2.266 → 3.051", "Hf1–N1 2.442 → 3.180", "Hf5–N1 2.909 → 3.609", "Hf6–N1 2.946 → 2.334", "Hf4–N1 2.589 → 2.121"], "columns": "atom | place at x = 0, in Å from the defect's middle | move to x = 1, in Å | moments at x = 0 and 1, in μB | Bader charges likewise", "nearest_atoms": ["N1 | 0.18 0.40 1.16 | -0.37 -0.76 0.49 | 0.58 0.00 | 0.22 -0.26", "F1 | -0.18 -0.40 -1.16 | 0.21 -0.47 -0.51 | 0.00 0.00 | -0.81 -0.81", "O1 | -0.12 1.25 2.15 | 0.14 -0.29 0.13 | 0.16 0.00 | -0.87 -0.96", "O2 | -0.45 -0.78 1.41 | 0.07 0.69 -1.08 | 0.13 0.00 | -0.89 -0.88", "Hf1 | 1.56 0.84 -0.80 | -0.09 -0.09 -0.01 | 0.00 0.00 | 2.79 2.81", "Hf2 | -1.50 -1.96 -0.45 | 0.03 0.08 -0.02 | 0.01 0.00 | 2.79 2.79", "Hf3 | -1.01 0.41 -3.11 | 0.01 -0.04 -0.05 | 0.00 0.00 | 2.79 2.79", "O3 | 2.22 -0.74 0.53 | -0.02 0.03 0.04 | 0.02 0.00 | -1.38 -1.39", "O4 | -2.46 -0.77 -2.02 | 0.01 0.04 -0.01 | 0.00 0.00 | -1.41 -1.41", "O5 | 0.40 2.44 -0.24 | -0.02 -0.07 0.06 | 0.01 0.00 | -1.34 -1.35", "O6 | 0.73 1.40 -2.70 | -0.05 0.01 0.04 | 0.00 0.00 | -1.35 -1.36", "Hf4 | -2.16 0.38 2.29 | 0.07 0.03 -0.04 | 0.01 0.00 | 2.75 2.70", "O7 | 0.18 -1.13 -3.73 | 0.09 0.12 -0.24 | 0.00 0.00 | -1.36 -1.34", "O8 | 0.28 -2.84 -0.08 | -0.03 0.02 0.11 | 0.00 0.00 | -1.36 -1.36", "Hf5 | 1.13 3.10 1.68 | -0.02 -0.10 0.02 | 0.01 0.00 | 2.77 2.77", "Hf6 | 1.19 -2.30 1.77 | -0.01 0.07 0.06 | 0.02 0.00 | 2.76 2.74"]}, "curves_in_HSE06": {"columns": "x | Q in u½Å | the cell's energy in eV above its own minimum, of N_O–F_i(+3) | of N_O–F_i(+2). Brackets mark a point that the curve leaves out, as one charge's electrons are changing their state there or before it, and a dash one that wasn't obtained.", "points": ["-0.29 | -2.42 | 2.505 | (1.774)", "-0.19 | -1.56 | 1.308 | (0.875)", "-0.11 | -0.89 | 0.523 | (0.388)", "-0.04 | -0.32 | 0.082 | (0.274)", "0.00 | 0.00 | 0.000 | (0.412)", "0.10 | 0.83 | 0.820 | (1.908)", "0.20 | 1.66 | 4.271 | (5.991)", "0.30 | 2.50 | 11.426 | (13.162)", "0.70 | 5.83 | 10.774 | (11.758)", "0.80 | 6.66 | 4.586 | 4.403", "0.90 | 7.49 | 2.368 | 0.866", "1.00 | 8.32 | 2.678 | 0.000", "1.04 | 8.64 | 3.130 | 0.086", "1.10 | 9.17 | (4.023) | 0.533", "1.17 | 9.78 | – | 1.318", "1.27 | 10.55 | – | 2.508"]}, "host_crystal": {"primitive_cell_Å": ["5.1136 0.0000 -0.0068", "0.0000 5.1816 0.0000", "-0.8647 0.0000 5.2237"], "supercell_matrix": [[-1, 2, -1], [1, 2, 1], [2, -1, -1]], "nearest_image_Å": 12.4, "means_over_directions_in_r²SCAN": {"optical_permittivity": 4.55, "static_permittivity": 17.6, "mean_longitudinal_optical_phonon_meV": 83}, "masses_of_one_band_and_valley_in_HSE06": {"electron": {"density_of_states": 1.6, "harmonic_mean": 1.3}, "hole": {"density_of_states": 3.1, "harmonic_mean": 2.7}}}, "notes_on_the_results": {"notes_with_values_in_HSE06_unless_they_name_another_method": ["In N_O–F_i(+3), N has left its site.", "The search for starts, in HSE06 or r²SCAN, met a state well under its own lowest N_O–F_i(+3), at this charge or another, in which the host had rearranged further or another defect had formed. That state wasn't taken as a start.", "In N_O–F_i(+3) an atom has taken another's site.", "The search for starts, in HSE06 or r²SCAN, met a state well under its own lowest N_O–F_i(+2), at this charge or another, in which the host had rearranged further or another defect had formed. That state wasn't taken as a start.", "When the search's N_O–F_i(+3), which is 1.53 eV above the lowest, was given an electron, it relaxed to a state 0.17 eV above the lowest N_O–F_i(+2).", "In HSE06, DD-r²SCAN, HISS and r²SCAN the carrier changes its orbital on the defect between the minima. The curves keep to one orbital, so barriers beyond that change are less sure.", "In HSE06, DD-r²SCAN, HISS and r²SCAN a curve has a hump between the minima, so the straight line is a poor path, and its barriers, phonon energies and cross-sections may be far off."]}, "run_times": ["HSE06 relaxation and search for lower electronic states in our DFT code, 4 runs (145 atoms): 31 to 47 s each on one H100.", "HSE06 in our DFT code: both charges' relaxations, the points of both curves, and the searches for lower electronic states (145 atoms): 310 s on one H100.", "HSE06 relaxation of the perfect supercell, and band edges in the primitive cell, in our DFT code (144 atoms): 19 s on one H200.", "HSE06 electron–phonon couplings with the band edges in our DFT code (145 atoms): 90 s on one H100.", "DD-r²SCAN in our DFT code: both charges' relaxations, the points of both curves, and the searches for lower electronic states (145 atoms): 476 s on one H100.", "DD-r²SCAN relaxation of the perfect supercell, and band edges in the primitive cell, in our DFT code (144 atoms): 26 s on one H200.", "HISS in our DFT code: both charges' relaxations, the points of both curves, and the searches for lower electronic states (145 atoms): 417 s on one H100.", "HISS relaxation of the perfect supercell, and band edges in the primitive cell, in our DFT code (144 atoms): 49 s on one H200.", "r²SCAN in our DFT code: both charges' relaxations, the points of both curves, and the searches for lower electronic states (145 atoms): 1,590 s on 32 vCPUs (AMD EPYC 9755).", "r²SCAN relaxation of the perfect supercell, and band edges in the primitive cell, in our DFT code (144 atoms): 21 s on 32 vCPUs (AMD EPYC)."]}